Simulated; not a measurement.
{"formula": "CsPaCl5", "space_group": "C2/c", "property": "relaxed structure and formation energy", "method": {"name": "r²SCAN+rVV10", "program": "dft", "known_error": "On compounds of Pa to Cm in our tests, with or without rVV10, it missed over 50 measured formation enthalpies by 0.07 to 0.08 eV per atom and 147 volumes by 2.2% on average. Its competing phases and elements may have used any of our builds. Put on one zero, their energies agreed within 0.13 meV per atom in nine of ten, but about one magnetic run in fifty ended in another state."}, "notes": ["The values with spin–orbit coupling rest on a further run, with no atom moved and the spins started along c. All the others leave it out. With Pa to Cm we haven't tested the coupling's effect on the formation energy against measurement, and it can differ much between functionals and between programs.", "The hull is built from a list of measured and predicted phases of these elements, in the same method. Most of those were relaxed by a learned potential and then loosely by DFT, which in a few left the potential's cell as it was.", "In our tests the cohesive energies of Th to Cm missed by up to 1 eV per atom.", "A label such as Cl1 counts that element's sites, in the structure's order.", "The formation energy is relative to bcc Cs, tetragonal Pa and Cl₂ molecules.", "Our list of phases has no other structure of this formula, so none was compared.", "Few compounds of Pa have been made, so a missing competing phase is likelier than usual.", "A partly filled 5f shell has several states in r²SCAN, and a calculation can end in one that is up to 0.1 eV per atom above the lowest, with another gap and another ranking of the magnetic orders.", "The moments on protactinium are the spins alone, without the orbital moment, which opposes the spin and is usually as large or larger. The real moments on protactinium, and their order, may be quite different, or they may vanish.", "Protactinium has no stable isotope, so this crystal is radioactive.", "With spin–orbit coupling a gap in r²SCAN+rVV10 is usually too narrow, so it needn't be nearer the real one than the gap without.", "r²SCAN+rVV10 can choose the wrong magnetic order, or give one to a crystal that really has none."], "caution": "Some of these results are doubtful; see the notes after them.", "structure": {"cell": {"a": 12.01, "b": 7.523, "c": 11.185, "beta": 115.84}, "sites": [["Cs", "4e", 0, 0.503, 0.25], ["Pa", "4a", 0, 0, 0], ["Cl", "4e", 0, 0.0191, 0.25], ["Cl", "8f", 0.1376, 0.2839, 0.0576], ["Cl", "8f", 0.1865, 0.213, 0.6059]], "relaxed_in": "r²SCAN+rVV10", "before_relaxation": {"source": "a calculated one from the Alexandria database", "space_group": "C2/c", "cell": {"a": 12.914, "b": 9.16, "c": 10.972, "beta": 113.39}, "sites": [["Cs", "4e", 0, 0.468, 0.25], ["Pa", "4a", 0, 0, 0], ["Cl", "4e", 0, 0.0515, 0.25], ["Cl", "8f", 0.0742, 0.2687, 0.0075], ["Cl", "8f", 0.2046, 0.0987, 0.6088]]}}, "values": {"formation_energy_eV_per_atom": -2.316, "energy_above_hull_meV_per_atom": 69, "cohesive_energy_eV_per_atom": 4.34, "band_gap_eV": 1.14, "gap_is_direct": true, "least_direct_gap_eV": 1.14, "density_g_per_cm3": 3.95, "volume_Å3_per_atom": 32.48, "magnetic_order": "antiferromagnetic", "kind_of_order_is_decided_in_this_method": false, "net_moment_μB_per_formula_unit": 0.0, "formation_energy_with_spin_orbit_eV_per_atom": -2.313, "band_gap_with_spin_orbit_eV": 0.9, "dimensions_of_bonding": 3, "is_polar": false, "nearest_neighbours_Å": {"Pa–Cl": 2.58, "Cs–Cl": 3.49}, "neighbours": {"Cs": "12 Cl at 3.49 to 4.22 Å [2 more Cl at 4.46 Å]", "Pa": "6 Cl (2 at 2.58, 2 at 2.60 and 2 at 2.80 Å) [PaCl₆ octahedron, angles 86 to 94°]", "Cl1": "2 Pa at 2.80 Å (174° apart) and 2 Cs at 3.64 and 3.88 Å", "Cl2": "1 Pa at 2.60 Å and 2 Cs at 3.49 and 3.63 Å", "Cl3": "1 Pa at 2.58 Å and 3 Cs (1 at 3.76, 1 at 3.91 and 1 at 4.22 Å)"}, "lowest_mixture_of_other_formulas": [{"formula": "Cs2PaCl6", "space_group": "P-3m1", "share_of_atoms": 0.643, "formation_energy_eV_per_atom": -2.435, "structure_is_by_analogy": true}, {"formula": "PaCl4", "space_group": "I4_1/amd", "share_of_atoms": 0.357, "formation_energy_eV_per_atom": -2.295, "structure_is_from": "the Materials Project"}], "energy_above_that_mixture_meV_per_atom": 69}, "notes_on_the_results": {"notes": ["DFT reaches this structure both by itself and after a learned potential has taken the relaxation's first steps. No distortion of lower symmetry was looked for, except any that an order of spins or orbitals brings, so the crystal may be unstable against one.", "The lowest orders that were compared lie within 1 meV per magnetic atom of each other, so in this method the crystal would order only below about 10 K, if at all, unless other pairs of spins couple more strongly.", "The crystal's relaxation moved far from the starting structure.", "Through its 6 Cl, Pa shares corners with 2 Pa (Pa–Cl–Pa 174°). That count leaves out Cs.", "The magnetic order is undecided, since the lowest states are too close to rank with confidence.", "The gap depends on the order: in r²SCAN+rVV10 and on the same k-points, another state, with a net moment of 1.0 μB per formula unit, has a gap that is 0.14 eV narrower.", "The band gap is direct, at the zone-boundary point k = (1, 0, −0.5). The valence bands are as high at the zone-boundary point k = (0.5, 0.5, 0), to within 0.01 eV. r²SCAN puts the filled 5f levels of protactinium too high and the empty ones too low, so the real gap may be much wider than r²SCAN's, as it was by 1.5 to 2 eV in our tests of three dioxides. Here k is in the reciprocal axes of the conventional cell."]}, "run_times": {"relaxation_and_ground_state": ["The learned potential PET-MAD, first guess at the structure, which DFT may not use (14 atoms): 24 s on 4 vCPUs (AMD EPYC).", "r²SCAN+rVV10 single point, 3 runs (14 atoms): from 26 s (48 k-points, light settings) to 32 s (24 k-points, spin-polarised) on 4 vCPUs (Intel Xeon), summing to 88 s.", "r²SCAN+rVV10 single point, 19 runs (spin-polarised): from 11 s (14 atoms, 48 k-points, light settings) to 36 s (14 atoms, 84 k-points) on 16 vCPUs, summing to 7.0 min.", "r²SCAN+rVV10 relaxation, 4 runs (14 atoms, spin-polarised): from 14 s (48 k-points, 2 steps) to 28 s (24 k-points, 6 steps) on 16 vCPUs (Intel Xeon), summing to 84 s.", "r²SCAN+rVV10 single point with band energies, 3 runs (14 atoms, spin-polarised): from 12 s (15 k-points, bands at 17 k-points) to 62 s (84 k-points, bands at 89 k-points) on 16 vCPUs (Intel Xeon), summing to 1.8 min.", "r²SCAN+rVV10+SOC single point with band energies, 2 runs (14 atoms, 15 k-points): 23 s (bands at 17 k-points) and 35 s (with a search for the band edges over many further k-points) on 16 vCPUs (Intel Xeon).", "Together these used 3.1 vCPU-hours."]}}